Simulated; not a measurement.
{"formula": "Sr2Sc2Bi2S", "space_group": "I4/mmm", "property": "magnetic ground state among collinear orders", "method": {"name": "r²SCAN+rVV10", "program": "dft", "known_error": "On metals with no moment on V to Ni or in an f shell in our tests, it told rightly whether a magnet has a net moment or is an antiferromagnet in 4 of 7, gave moments to 7 of 18 that have no magnetic order, and made weak magnets' moments several times too large. Its competing phases and elements may have used any of our builds. Put on one zero, their energies agreed within 0.13 meV per atom in nine of ten, but about one magnetic run in fifty ended in another state."}, "notes": ["The moments are spins alone, and a site's is that within a sphere whose radius is about 0.4 of its atom's shortest bond.", "The values with spin–orbit coupling rest on a further run, with no atom moved and the spins started along c. All the others leave it out.", "The polarisation is averaged over about 0.1 eV."], "caution": "Some of these results are doubtful; see the notes after them.", "values": {"magnetic_order": "ferromagnetic", "kind_of_order_is_decided_in_this_method": true, "net_moment_μB_per_formula_unit": 1.41, "magnetisation_T": 0.08, "site_moments_μB": {"Sr": 0.04, "Sc": 0.3}, "spin_polarisation_at_fermi_level_percent": 65, "with_spin_orbit": {"sizes_of_spin_moments_μB": {"Sc": 0.34}, "net_spin_moment_μB_per_formula_unit": 1.6}, "without_it_on_the_same_k_points": {"sizes_of_spin_moments_μB": {"Sc": 0.34}, "net_spin_moment_μB_per_formula_unit": 1.58}, "list_of_orders": [{"order": "parallel spins", "energy_meV_per_magnetic_atom": 0}, {"order": "spins opposed in none of the Sc–Sc pairs at 3.46 Å and all at 8.54 Å", "energy_meV_per_magnetic_atom": 2.7}, {"order": "spins opposed in all of the Sc–Sc pairs at 3.46 Å and none at 8.54 Å (0.2 μB on Sc)", "energy_meV_per_magnetic_atom": 14.4}, {"order": "no moments", "energy_meV_per_magnetic_atom": 18.2}]}, "structure": {"cell": {"a": 4.893, "c": 17.079}, "sites": [["Sr", "4e", 0, 0, 0.1718], ["Sc", "4c", 0, 0.5, 0], ["Bi", "4e", 0, 0, 0.3745], ["S", "2a", 0, 0, 0]], "relaxed_in": "r²SCAN+rVV10", "starting_structure": "a calculated one from the Alexandria database"}, "ground_state": {"method": "r²SCAN+rVV10", "program": "dft", "energy_above_hull_meV_per_atom": 46}, "notes_on_the_results": {"notes": ["By their coarse meshes of k-points, the list's energies can be several meV off.", "The pairs that S bridges at over 140° are Sc–S–Sc at 4.89 Å (180°). DFT often gives a metal weak moments that the real one lacks, so this one's may not be real.", "This is the lowest state found from eight collinear starts. The list's distances and energies, per Sc, are from rougher runs with fewer k-points, on the structure relaxed from parallel spins. With the two compared states relaxed and with the full k-points, the best other state lies 5.5 meV per Sc higher."]}}